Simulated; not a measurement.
{"formula": "Sr2Pd3P3", "space_group": "Immm", "property": "electric field gradients and quadrupole couplings", "method": {"name": "r²SCAN", "program": "dft", "known_error": "In our tests on 74 crystals, 83 quadrupole couplings of various elements lay typically 10% from the measured ones, and within 25% four times in five, though small ones can be far off."}, "notes": ["The gradients are for atoms at rest. Vzz is the tensor's principal value of largest size. A coupling is the size of eQVzz/h, for the isotope's tabulated quadrupole moment Q (Stone, IAEA, INDC(NDS)-0833, 2021). A site's number counts its element's sites in the structure's order.", "The remaining notes are on the crystal's structure and ground state.", "A measured crystal that otherwise matches it is reported with a distortion to a lower symmetry, which the calculated one lacks."], "caution": "Some of these results are doubtful; see the notes after them.", "structure": {"cell": {"a": 4.201, "b": 4.242, "c": 34.35}, "sites": [["Sr", "4i", 0, 0, 0.1775], ["Sr", "4j", 0.5, 0, 0.0727], ["Pd", "2a", 0, 0, 0], ["Pd", "2c", 0.5, 0.5, 0], ["Pd", "4j", 0.5, 0, 0.2508], ["Pd", "4j", 0.5, 0, 0.3899], ["P", "4i", 0, 0, 0.2887], ["P", "4i", 0, 0, 0.3544], ["P", "4j", 0.5, 0, 0.46]], "relaxed_in": "r²SCAN", "starting_structure": "a calculated one from the Materials Project"}, "values": {"sites": {"Sr1": {"Vzz_1e21_V_per_m2": 1.87, "asymmetry": 0.34, "Vzz_axis": "along a", "isotope": "87Sr", "quadrupole_coupling_size_MHz": 13.8, "highest_NQR_line_MHz": 2.27}, "Sr2": {"Vzz_1e21_V_per_m2": 1.0, "asymmetry": 0.21, "Vzz_axis": "along a", "isotope": "87Sr", "quadrupole_coupling_size_MHz": 7.38, "highest_NQR_line_MHz": 1.22}, "Pd1": {"Vzz_1e21_V_per_m2": null}, "Pd2": {"Vzz_1e21_V_per_m2": null}, "Pd3": {"Vzz_1e21_V_per_m2": null}, "Pd4": {"Vzz_1e21_V_per_m2": null}, "P1": {"Vzz_1e21_V_per_m2": 5.13, "asymmetry": 0.32}, "P2": {"Vzz_1e21_V_per_m2": 7.21, "asymmetry": 0.48}, "P3": {"Vzz_1e21_V_per_m2": 2.39, "asymmetry": 0.1}}}, "ground_state": {"method": "r²SCAN", "program": "dft", "energy_above_hull_meV_per_atom": 0, "magnetic_order": "none"}, "notes_on_the_results": {"notes": ["In 10²¹ V/m², Vzz comes out as +6.86 (asymmetry 0.15) at Pd1, +5.91 (asymmetry 0.02) at Pd2, +2.05 (asymmetry 0.64) at Pd3 and +17.3 (asymmetry 0.09) at Pd4. That isn't given as a value, since it's what is left of large parts that cancel, on which our codes have disagreed.", "At P1, P2 and P3, a coarser mesh of k-points may change the gradient by up to a quarter, or by 0.04 × 10²¹ V/m² where it is small."]}, "run_times": {"this_property": ["r²SCAN single point with electric field gradients, 2 runs (16 atoms): 11 s (288 k-points) and 24 s (675 k-points) on 16 vCPUs (AMD EPYC)."]}}